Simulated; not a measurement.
{"what": "The passage of one Pb atom through monolayer 1T-HfS₂ with two S vacancies, one in each face and as close as they can be.", "series": ["Metals through monolayer 1T-HfS₂ with two S vacancies, one in each face and as close as they can be (the metal changes)", "Pb through openings in monolayer 1T-HfS₂ (the opening changes)", "Pb through sheets with two chalcogen vacancies, one in each face and as close as they can be (the sheet changes)"], "method": "Plane-wave PAW DFT in our DFT code, with a smooth cutoff about 330 eV, Gaussian smearing of 0.01 eV, a dipole correction and a search for lower electronic states at each minimum and top. Structures, and every value that names no other method, are from r²SCAN+rVV10 on Γ alone, at its own lattice constant. The values of HSE06+rVV10, rev-vdW-DF2, RPBE are single points at those structures, and not their own minima or saddles. HSE06's rVV10 has our DFT code's own fitted damping. RPBE has no dispersion. Each value under energies includes the change that r²SCAN+rVV10 gave on a Γ-centred 3×3 k-mesh. The periodic cell is neutral, with one guest, and the sheet free-standing, with no substrate, metal film or field. Energies are static, with no zero-point or thermal terms, and with collinear spin and no spin–orbit coupling.", "search": "The learned potential PET-MAD-S 1.6 proposed the structures: it dropped the atom on up to ten spots of each face (or of one, where they're alike) and put it at 16 random places in the sheet, all within 3.4 Å of the defect's middle, and relaxed 7 ways through, of which 2 had their minima relaxed in DFT. The minima and tops given here were then relaxed in r²SCAN+rVV10, with every atom free and the cell fixed, the tops by a climbing elastic band. The atom was also dropped into the widest channel in r²SCAN+rVV10 itself. The path is the lowest over all those hops, which may be joined through copies by symmetry. Hops that looked far lower than the highest weren't climbed. No path was tried on which the atom stays behind in place of one of the sheet's, so a lower route may exist. The landings and the path were chosen on the coarser k-mesh. In choosing the deepest minimum, one more within 0.15 eV of the lowest was also compared on the finer one.", "lab_check": "The barriers are unchecked, as we found no measured one for a metal's passage through a known opening. Against related measurements, mostly on supported sheets or bulk crystals, r²SCAN+rVV10 missed two of our marks. Taking a top under the free atom's energy plus 0.3 eV as passable, it gave 4 of 5 reported outcomes (3 of them inferred with DFT's help), but not the only one that was blocked, Au at bilayer silica. For K on graphene it gave a binding 46% (0.46 eV) stronger, and a height just over 7% lower, than those on graphite, against marks of 25% and 7%. It met our marks on 6 bond lengths in graphene's holes (1.2% off on average; 4 are EXAFS fits of N-doped carbon powders) and on adatoms' sites and magnetism (5 of 6 right, but not Co's site).", "known_errors": "The search can miss a lower path or minimum. A second one, with other random starts and twice the effort, moved 5 of 58 random cases' barriers by over 0.1 eV: one down by 0.4 eV (53%), and four up by 8 to 14%. Another learned potential led DFT to a barrier over 0.1 eV lower in 2 of 27 (by 4 to 5%), and to such a deeper minimum in 1 of 28 (by 7% of its binding). Cells about twice as large moved 10 barriers by 0.05 eV on average (1.5% of their mean, but 45% of the smallest), and their binding energies by up to 7%, though the cases that depend most on the k-mesh weren't among them. In 4 cases VASP, on the same structures, differed by up to 0.02 eV in the barrier (at most 8%) and up to 0.13 eV in the binding energy (29% of that one).", "definitions": "A minimum counts if the guest has pulled none of the sheet's atoms from its place and lies within 4.2 Å of the defect's axis, or else only where no other was found. A landing is the lowest such one that an atom dropped from that side relaxed into, which can lie within the sheet, or at which the proposed paths stopped at over 1.9 Å from the middle on that side, if the way from there has the same top. A barrier is the path's top over that landing, so it leaves out the energy to get away again afterwards. The binding energy is the free atom's and the empty sheet's, less that of the deepest minimum that counts, which needn't lie on the path. A height is over the sheet's middle plane, as that lies about the atom. The solid metal is fcc Pb.", "empty_sheet": {"cell": "Hf16S30", "unstrained_lattice_constant_A": 3.633, "faces_are_alike": true, "widest_straight_channel_radius_to_the_nuclei_A": 2.2, "cell_moment_muB": {"r²SCAN+rVV10": 2.0, "HSE06+rVV10": 2.0, "rev-vdW-DF2": 2.0, "RPBE": 2.0}, "about_the_moments": "On the finer k-mesh r²SCAN+rVV10 gives the cell 1.78 μB, so these moments, and the splitting of any levels, come partly from the coarser one.", "highest_filled_and_lowest_empty_level_from_the_upper_vacuum_eV": {"r²SCAN+rVV10": [-5.05, -4.95], "HSE06+rVV10": [-5.07, -4.81]}, "about": "This is the lowest form that was found from starts near the plain cut. One whose atoms have hopped to other sites could be lower.", "largest_move_as_the_opening_relaxed_A": 0.38}, "free_atom_moment_muB": {"r²SCAN+rVV10": 2.0, "HSE06+rVV10": 2.0, "rev-vdW-DF2": 2.0, "RPBE": 2.0}, "outcome": "In r²SCAN+rVV10 the cell's moment is 0 μB at the upper landing and 2 at the top, so the barrier assumes that the spin changes freely on the way.", "energies": {"barrier_from_above_eV": {"r²SCAN+rVV10": 1.16, "HSE06+rVV10": 0.91, "rev-vdW-DF2": 1.31, "RPBE": 1.74}, "binding_energy_eV": {"r²SCAN+rVV10": 2.78, "HSE06+rVV10": 2.92, "rev-vdW-DF2": 2.84, "RPBE": 2.2}, "top_over_the_free_atom_eV": {"r²SCAN+rVV10": -1.62, "HSE06+rVV10": -2.01, "rev-vdW-DF2": -1.53, "RPBE": -0.46}, "deepest_minimum_over_the_solid_metal_eV": {"r²SCAN+rVV10": 0.32}, "top_over_the_solid_metal_eV": {"r²SCAN+rVV10": 1.48}, "deepest_minimum_over_an_adatom_on_the_perfect_sheet_eV": {"r²SCAN+rVV10": -0.94, "HSE06+rVV10": -1.11, "rev-vdW-DF2": -0.67, "RPBE": -0.69}, "top_over_an_adatom_on_the_perfect_sheet_eV": {"r²SCAN+rVV10": 0.22, "HSE06+rVV10": -0.2, "rev-vdW-DF2": 0.65, "RPBE": 1.05}}, "rates": {"about": "log₁₀ of the passages a second of an atom at the upper landing, by Arrhenius's law with an assumed, and not calculated, attempt frequency of 10¹³ per second. It leaves out getting away on the far side, and the atom's leaving by easier ways.", "at_100_C": {"r²SCAN+rVV10": -2.7, "HSE06+rVV10": 0.7, "rev-vdW-DF2": -4.7, "RPBE": -10.5, "spread_in_decades": 11.2}, "at_400_C": {"r²SCAN+rVV10": 4.3, "HSE06+rVV10": 6.2, "rev-vdW-DF2": 3.2, "RPBE": 0.0, "spread_in_decades": 6.2}}, "landing_from_above": {"height_A": 2.62, "nearest_neighbours_A": {"S": [2.76], "Hf": [3.3, 3.33]}, "guest_hirshfeld_moment_muB": 0.03, "guest_bader_charge_e": 0.39, "largest_move_of_a_sheet_atom_A": 0.25, "cell_moment_muB": {"r²SCAN+rVV10": 0.0, "HSE06+rVV10": 0.0, "rev-vdW-DF2": 0.0, "RPBE": 0.0}, "about_the_moments": "On the finer k-mesh r²SCAN+rVV10 gives the cell 1.78 μB, so these moments, and the splitting of any levels, come partly from the coarser one.", "highest_filled_and_lowest_empty_level_from_the_upper_vacuum_eV": {"r²SCAN+rVV10": [-4.77, -4.67], "HSE06+rVV10": [-4.79, -4.51]}}, "top_of_the_path": {"height_A": -0.0, "nearest_neighbours_A": {"Hf": [2.67, 2.67, 3.22, 3.22]}, "guest_hirshfeld_moment_muB": 0.0, "guest_bader_charge_e": -0.56, "largest_move_of_a_sheet_atom_A": 0.82, "cell_moment_muB": {"r²SCAN+rVV10": 2.0, "HSE06+rVV10": 2.0, "rev-vdW-DF2": 2.0, "RPBE": 2.0}, "about_the_moments": "On the finer k-mesh r²SCAN+rVV10 gives the cell 1.11 μB, so these moments, and the splitting of any levels, come partly from the coarser one.", "highest_filled_and_lowest_empty_level_from_the_upper_vacuum_eV": {"r²SCAN+rVV10": [-5.2, -5.02], "HSE06+rVV10": [-5.25, -4.88]}, "energy_of_bending_the_sheet_alone_eV": 1.95}, "path": {"about": "From above to below, in r²SCAN+rVV10, without the finer mesh. Energies count from the landing from above, and the images' include the smearing's entropy.", "steps": [{"minimum_eV": 0.0, "height_A": 2.62, "nearest_neighbours_A": {"S": [2.76], "Hf": [3.3, 3.33]}}, {"hop": "climbed", "top_eV": 0.15, "images_height_A": [2.62, 2.57, 2.56, 2.53, 2.55], "images_eV": [0.0, 0.15, 0.15, 0.12, 0.08], "images_cell_moment_muB": [0.0, 0.0, 0.0, 2.0, 2.0]}, {"minimum_eV": 0.06, "height_A": 2.55, "nearest_neighbours_A": {"S": [2.82, 2.82], "Hf": [3.31, 3.31]}}, {"hop": "climbed", "images_height_A": [2.55, 2.41, 1.8, 1.03, -0.0, -0.9, -1.74, -2.39, -2.55], "images_eV": [0.08, 0.18, 0.69, 1.01, 1.32, 1.06, 0.73, 0.19, 0.08], "images_cell_moment_muB": [2.0, 2.0, 0.0, 0.0, 2.0, 2.0, 0.0, 2.0, 2.0]}, {"minimum_eV": 0.06, "height_A": -2.55, "nearest_neighbours_A": {"S": [2.82, 2.82], "Hf": [3.31, 3.31]}}, {"hop": "a copy of another by symmetry", "top_eV": 0.15, "images_height_A": [-2.55, -2.53, -2.56, -2.57, -2.62], "images_eV": [0.08, 0.12, 0.15, 0.15, 0.0], "images_cell_moment_muB": [2.0, 2.0, 0.0, 0.0, 0.0]}, {"minimum_eV": 0.0, "height_A": -2.62, "nearest_neighbours_A": {"S": [2.76], "Hf": [3.3, 3.33]}}], "crosses_this_far_from_the_axis_A": 0.0}, "structures": {"about": "Cartesian positions in Å, from r²SCAN+rVV10, of the guest and of 24 of the sheet's atoms about its way.", "cell": [[14.533, 0.0, 0.0], [-7.267, 12.586, 0.0], [0.0, 0.0, 17.0]], "empty": ["Hf -1.06 1.83 0.00", "Hf -2.77 4.80 0.00", "S -0.89 3.70 1.48", "S -2.76 2.62 -1.48", "Hf 2.77 -4.80 0.00", "Hf 1.06 -1.83 0.00", "S 2.75 -2.62 1.48", "S 0.89 -3.70 -1.48", "Hf 2.98 1.72 -0.24", "S 4.49 0.56 1.36", "S 2.60 -0.50 -1.38", "Hf 0.92 4.74 -0.04", "S 2.73 3.61 1.36", "S 0.87 2.50 -1.38", "Hf 4.57 -1.57 -0.05", "S 4.68 2.70 -1.57", "S -4.68 -2.70 1.57", "Hf -4.57 1.57 0.05", "S -2.60 0.50 1.38", "S -4.49 -0.56 -1.36", "Hf -0.92 -4.74 0.05", "Hf -2.97 -1.72 0.24", "S -0.87 -2.50 1.38", "S -2.73 -3.61 -1.36"], "landing_from_above": ["Pb 1.12 1.60 2.45", "Hf -0.94 1.71 -0.16", "Hf -2.76 4.75 0.01", "S -0.80 3.58 1.44", "S -2.77 2.63 -1.47", "Hf 2.76 -4.78 0.06", "Hf 1.02 -1.73 -0.02", "S 2.71 -2.54 1.49", "S 0.89 -3.69 -1.41", "Hf 2.82 1.64 -0.37", "S 4.39 0.58 1.34", "S 2.64 -0.56 -1.51", "Hf 0.91 4.77 -0.14", "S 2.69 3.59 1.34", "S 0.87 2.62 -1.60", "Hf 4.56 -1.57 -0.04", "S 4.66 2.70 -1.55", "S -4.64 -2.68 1.58", "Hf -4.55 1.57 0.07", "S -2.54 0.53 1.36", "S -4.49 -0.55 -1.35", "Hf -0.93 -4.74 0.10", "Hf -2.93 -1.69 0.23", "S -0.85 -2.50 1.43", "S -2.71 -3.61 -1.34"], "top_of_the_path": ["Pb 0.00 0.00 0.00", "Hf -1.14 2.32 -0.65", "Hf -2.83 4.91 -0.15", "S -0.91 3.78 1.22", "S -3.11 2.87 -1.88", "Hf 2.83 -4.91 0.14", "Hf 1.14 -2.32 0.65", "S 3.11 -2.87 1.88", "S 0.91 -3.78 -1.22", "Hf 2.77 1.63 -0.20", "S 4.43 0.61 1.43", "S 2.52 -0.76 -1.08", "Hf 0.94 4.87 -0.15", "S 2.60 3.59 1.33", "S 1.01 2.83 -1.73", "Hf 4.55 -1.61 0.19", "S 4.55 2.60 -1.51", "S -4.55 -2.60 1.51", "Hf -4.55 1.61 -0.19", "S -2.52 0.76 1.08", "S -4.43 -0.61 -1.43", "Hf -0.94 -4.87 0.15", "Hf -2.77 -1.63 0.20", "S -1.01 -2.83 1.73", "S -2.60 -3.59 -1.33"]}, "run_times": ["relaxation with r²SCAN+rVV10 in our DFT code (3 atoms): 8 s on 8 vCPUs (AMD EPYC).", "starting structures, relaxed by the learned potential PET-MAD-S 1.6 (46 atoms): 45 s on 4 vCPUs (AMD EPYC).", "r²SCAN+rVV10 relaxations in our DFT code, with searches for lower electronic states, 21 runs (46 to 47 atoms): 155 to 911 s each on 16 vCPUs (AMD EPYC, Intel Xeon).", "a search for resting places and paths, by the learned potential PET-MAD-S 1.6 (47 atoms): 373 s on 8 vCPUs (AMD EPYC).", "r²SCAN+rVV10 climbing elastic band in our DFT code, with a search for lower electronic states at its top, 3 runs (47 atoms): 643 to 3,618 s each on 16 vCPUs (Intel Xeon).", "single points in our DFT code, with searches for lower electronic states, by r²SCAN+rVV10, rev-vdW-DF2, RPBE, 5 runs (1 to 47 atoms): 110 to 1,108 s each on 16 vCPUs (AMD EPYC, Intel Xeon, Intel Xeon 6975P-C).", "HSE06+rVV10 single point in our DFT code, started from r²SCAN+rVV10's, with searches for lower electronic states, 2 runs (47 atoms): 29 to 31 s each on one H100.", "single points in our DFT code, with searches for lower electronic states, by r²SCAN+rVV10 (46 atoms): 230 s on 16 vCPUs (Intel Xeon).", "HSE06+rVV10 single point in our DFT code, started from r²SCAN+rVV10's, with searches for lower electronic states, 2 runs (1 to 46 atoms): 18 to 52 s each on one H200.", "r²SCAN+rVV10 relaxation of the solid metal in our DFT code (1 atoms): 10 s on 8 vCPUs (AMD EPYC)."]}